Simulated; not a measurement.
{"formula": "LaY2Mg3RhIr2", "space_group": "Amm2", "property": "optical response and colour of a metal", "method": {"name": "r²SCAN", "program": "dft", "known_error": "In our tests on 21 metals, its reflectance near 633 nm missed the measured one by 4 percentage points in the median, but by 19 to 28 in copper, TiN and AuAl₂, and in an earlier test by 38 in VN."}, "notes": ["The spectrum is that of independent particles, without local fields or spin–orbit coupling. The free electrons' damping isn't calculated, but taken as 0.1 eV. The transitions between bands are smeared by 0.1 eV, and their lifetimes, which would smooth peaks and dips, are left out.", "A reflectance is a flat surface's at normal incidence, and the colour is that of its mirror reflection in daylight. They and ε are means over polarisations. The film is free-standing and has that mean ε, and the sunlight is AM1.5G. The sphere is far smaller than the wavelength, and a value for a range is a mean over photon energy. The dip is the lowest clear local minimum from 390 to 750 nm, and its place is only rough.", "r²SCAN misplaces the f levels of La, so the transitions from or to them are unreliable.", "The lowest plasmon is taken as the first energy at which ε₁ rises through zero with an ε₂ under 2, or under 5 if that zero is sharp. The strongest peak of energy loss can lie far higher. Over 8 eV ε₁ often grazes zero, so the plasmon can be many eV wide, and another zero could have counted. Its energy hasn't been tested against measurement."], "structure": {"cell": {"a": 4.088, "b": 12.667, "c": 7.343}, "sites": [["La", "2a", 0, 0, 0], ["Y", "4d", 0, 0.2063, 0.3755], ["Mg", "2b", 0.5, 0, 0.3458], ["Mg", "4e", 0.5, 0.1233, 0.6988], ["Rh", "2a", 0, 0, 0.5775], ["Ir", "4e", 0.5, 0.1698, 0.0799]], "relaxed_in": "r²SCAN", "starting_structure": "a calculated one from the Open Quantum Materials Database"}, "values": {"unscreened_plasma_energy_of_free_electrons_eV": 3.1, "least_unscreened_plasma_energy_over_polarisations_eV": 2.88, "polarisation_of_plasmon_and_onset": "along a", "lowest_plasmon_eV": 11.93, "interband_onset_eV": null, "reflectance_percent": {"450 nm": 55, "550 nm": 54, "633 nm": 53, "650 nm": 54}, "permittivity_at_633_nm": {"ε1": 0.18, "ε2": 19}, "dip_in_reflectance": {"wavelength_nm": 580, "reflectance_percent": 53}, "interband_ε2": {"0.5 eV": 52, "0.75 eV": 47, "1 eV": 42, "1.25 eV": 37, "1.5 eV": 25, "2 eV": 19, "3 eV": 15, "5 eV": 6.5}, "colour_CIELAB": {"L*": 79, "a*": -1, "b*": -1, "C*": 2}, "sunlight_absorbed_by_an_opaque_piece_percent": 40, "daylight_through_a_10_nm_film_percent": 22, "width_of_hyperbolic_range_eV": 0.0, "absorption_of_a_small_sphere_in_water_um2_per_um3": {"400 to 700 nm": 15, "700 to 1350 nm": 4.7}, "mean_interband_ε2_from_800_to_2500_nm": 41}, "ground_state": {"method": "r²SCAN", "program": "dft", "energy_above_hull_meV_per_atom": 13, "magnetic_order": "none"}, "notes_on_the_results": {"notes": ["The free electrons' plasma energy is 3.10 eV (3.4 along a, 2.9 along b and 3.0 along c). The plasmon is given for light polarised along a, where the crystal conducts best. That polarisation's ε₁ first rises through zero at 0.90 eV, but with an ε₂ of 33 that is too damped to count as a plasmon. The lowest zero that is sharp, or has little loss, is the plasmon at 11.93 eV.", "For light polarised along a, the ε₂ of the transitions between bands is already over 1 at 0.3 eV, the lowest energy that is looked at, so no onset is given. A clear window, in which it stays under 1 just above the plasmon, is looked for only where the plasmon lies under 5 eV.", "At 633 nm, by axis, ε is 4.1 + 23i along a, −0.77 + 19i along b and −2.8 + 16i along c.", "The absorption of a small sphere of it in water has no strong, clear peak between 0.5 and 5 eV, but rises to 83 μm² per μm³ by 5 eV. The sphere's plasmon needs ε₁ near −3.5 and a small ε₂.", "From 1.09 eV to 2.36 eV, ε₁ is negative for one polarisation and positive for another, and that is the widest of several such stretches. But to count as hyperbolic it has to be larger in size than ε₂ in both, and no such range is 0.05 eV wide. Within that stretch it comes nearest at 1.56 eV, where ε is 6.0 + 26i along a, −8.0 + 26i along b and −8.1 + 21i along c."]}, "run_times": {"this_property": ["r²SCAN single point with independent-particle optics (9 atoms, 324 k-points, 151 bands, k·p interpolation between the k-points): 3.0 min on 4 vCPUs (AMD EPYC)."]}}